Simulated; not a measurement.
{"formula": "Mg", "space_group": "P6_3/mmc", "property": "the thermal expansion, the Grüneisen parameter, and the volume and bulk modulus when warm", "method": {"name": "quasi-harmonic phonons, starting from the crystal as relaxed in r²SCAN", "program": "The DFT code; the learned potential PET-OMAD; the learned potential PET-MAD; the learned potential PET-OMat", "settings": {"functional": "PBEsol", "axes": false}, "run_in": "PBEsol", "by_quantity": ["bulk modulus: PBEsol, Reuss's bound at 300 K, on the crystal relaxed again in that", "Grüneisen parameter: PBEsol, quasi-harmonic to first order, at 300 K, on the crystal relaxed again in that", "heat capacity: PBEsol, quasi-harmonic to first order, at constant pressure, with the electrons' part, if any, at 300 K, on the crystal relaxed again in that", "linear thermal expansion: PBEsol, quasi-harmonic to first order, at 300 K, on the crystal relaxed again in that; a mean over directions"], "in_general": "Phonons at a few wavevectors are calculated with the crystal pulled and pushed, after relaxing it in the chosen functional. Grüneisen's relation gives the expansion, at the volume of 0 K. Further anharmonicity and magnetic disorder are left out. For 50 simple crystals at 300 K, PBEsol and r²SCAN were typically 5–10% off measurement, and one time in ten a quarter off (Adachi, 2009; Corruccini and Gniewek, 1961; others). The DFT code gives the forces and stresses. Our own scripts take the compliance and the phonons by finite differences, and sum over the modes. Learned potentials, on structures that they relaxed, usually guide the choice of wavevectors and swelling.", "caveats": ["Learned potentials only chose its wavevectors and screened its stability.", "Here the full approximation takes each frequency as a straight line in the strain. In our test on seven cubic crystals, a fifth to a third of its rise over the first-order value came from that simplification.", "This first-order formula was chosen here over the full quasi-harmonic one because it matched measured expansions better, and this crystal may have been among those compared."]}, "values": {"mean_linear_thermal_expansion_at_300_K_by_PBEsol_in_10⁻⁶/K": 24.2, "mean_linear_thermal_expansion_from_300_to_1000_K_by_PBEsol_in_10⁻⁶/K": null, "mean_Grüneisen_parameter_at_300_K_by_PBEsol": 1.51, "thermal_pressure_coefficient_at_300_K_by_PBEsol_in_MPa/K": 2.62, "Reuss_bulk_modulus_at_300_K_by_PBEsol_in_GPa": "34.3 (and 37.3 at 0 K without vibrations)", "heat_capacity_at_constant_pressure_at_300_K_by_PBEsol_in_J/(K·mol_of_atoms)": 24.6, "volume_at_300_K_with_vibrations_by_PBEsol_in_Å³_per_atom": "23.07 (and 22.51 without them)", "mean_linear_thermal_expansion_at_300_K_in_the_full_quasi-harmonic_approximation_by_PBEsol_in_10⁻⁶/K": 26.9, "share_of_the_positive_part_of_the_expansion_at_300_K_that_modes_with_a_negative_Grüneisen_parameter_cancel_by_PBEsol_in_%": 0}, "structure": {"cell": {"a": 3.18, "c": 5.156}, "sites": [["Mg", "2c", "1/3", "2/3", 0.25]], "relaxed_in": "r²SCAN", "starting_structure": "a measured one from the Crystallography Open Database"}, "notes_on_the_results": {"notes": ["Thermal expansion, quasi-harmonic to first order, in the DFT code with PBEsol, after relaxing the crystal again in that method, to 22.51 Å³ per atom. The phonons are frozen waves at 4 special wavevectors, in supercells of up to 8 atoms, with the crystal pulled and pushed by up to 0.8%. The wavevectors were chosen by the learned potentials PET-OMAD and PET-MAD, which give 25.9 and 19.7 × 10⁻⁶/K for the mean coefficient, on structures that the potentials relaxed and DFT didn't. In our tests such a set typically missed a denser one's mean coefficient by 1%, and one time in ten by 4%.", "At 300 K the mean linear coefficient is 24.2 × 10⁻⁶/K. The mean coefficient is 15.6 at 100 K, 22.4 at 200 K, 24.9 at 400 K, 25.2 at 500 K and 25.6 at 700 K. By 1000 K its mean length has changed by over 1.7%, beyond which this first-order theory isn't trusted. At face value, and if the crystal stays solid, it gives 25.9 at 1000 K, 26.2 at 1300 K and an average of 25.4 from 300 to 1000 K, which isn't counted as a result. The modes and the stiffness are kept as at 0 K, so a real crystal's coefficient usually rises further when hot.", "At 300 K the coefficient is the mean Grüneisen parameter, 1.51, times the heat capacity, 1.74 J/(K cm³), over three times the bulk modulus, 36.1 GPa by Reuss's bound, all at the volume that zero-point motion gives at 0 K. The first two multiply to the thermal pressure coefficient, by which the pressure rises at fixed volume: 2.62 MPa/K. The full quasi-harmonic approximation, which lets the crystal soften as it swells, gives 26.9 × 10⁻⁶/K, which is no surer. Here the full approximation takes each frequency as a straight line in the strain. In our test on seven cubic crystals, a fifth to a third of its rise over the first-order value came from that simplification.", "The lowest third of the modes, at 117 cm⁻¹ on average, have a Grüneisen parameter of 1.36, and add 7.4 × 10⁻⁶/K to the mean coefficient. For the middle third (171 cm⁻¹) those are 1.55 and 8.2, and for the highest (221 cm⁻¹) 1.64 and 8.4. In our test, a finer set of wavevectors typically moved such a parameter by under 0.1, but by up to 0.4, and a frequency by up to 6%. The electrons add 0.2 × 10⁻⁶/K to the mean coefficient. No mode at these wavevectors has a negative Grüneisen parameter.", "Zero-point motion changes the static crystal's volume by +0.95%, and warming to 300 K by a further +1.50%, which makes 23.07 Å³ per atom. That takes the bulk modulus from the static crystal's 37.3 GPa to 34.3. The heat capacity at 300 K is 23.8 J/(K·mol of atoms) at constant volume, and 24.6 at constant pressure. Of each, 0.3 is the electrons'.", "The calculated modes' frequencies follow, in cm⁻¹ at the volume of 0 K, with each one's Grüneisen parameter under an even pressure in brackets. At q = (0, 0, 1/4), which stands for 6.2% of the zone: 2 × 52 (1.36), 97 (1.75), 2 × 118 (1.24), 228 (1.76). At q = (1/4, 0, 1/4), which stands for 37.5% of the zone: 99 (1.27), 109 (1.43), 149 (1.45), 175 (1.59), 177 (1.61), 225 (1.69). At q = (1/2, 0, 1/4), which stands for 18.8% of the zone: 134 (1.28), 142 (1.40), 177 (1.50), 183 (1.59), 232 (1.69), 243 (1.72). At q = (1/4, 1/4, 1/4), which stands for 37.5% of the zone: 132 (1.32), 155 (1.48), 183 (1.60), 192 (1.55), 224 (1.63), 231 (1.65). Here q is in the reciprocal axes of the conventional cell.", "In DFT the crystal is stable at the wavevectors that were calculated, near the volume that zero-point motion gives it, and hasn't been tested elsewhere. The electrons are smeared by 0.25 eV, which can hide an instability that comes from states near the Fermi level. The crystal is stable throughout the zone in the learned potentials PET-OMAD, PET-MAD and PET-OMat, on structures that the potentials relaxed and DFT didn't. Left out are defects, melting and other changes of phase, and any anharmonicity beyond the modes' shift with strain."], "on_the_method": {"caveats": ["The wavevectors were chosen by the learned potentials PET-OMAD and PET-MAD, which give 25.9 and 19.7 × 10⁻⁶/K for the mean coefficient, on structures that the potentials relaxed and DFT didn't. In our tests such a set typically missed a denser one's mean coefficient by 1%, and one time in ten by 4%.", "For the middle third (171 cm⁻¹) those are 1.55 and 8.2, and for the highest (221 cm⁻¹) 1.64 and 8.4. In our test, a finer set of wavevectors typically moved such a parameter by under 0.1, but by up to 0.4, and a frequency by up to 6%."]}}, "run_times": {"this_calculation": ["PBEsol single point, 21 runs: from 1 s (2 atoms, 245 k-points) to 10 s (8 atoms, 192 k-points, 551 eV cutoff) on 4 vCPUs (AMD EPYC), summing to 1.9 min.", "PBEsol relaxation, 2 runs (2 atoms): 3 s (2,560 k-points, 3 steps) and 6 s (5,733 k-points, 4 steps) on 4 vCPUs (AMD EPYC).", "The learned potential PET-OMAD, relaxation, and quasi-harmonic phonons in supercells (2-atom unit cell): 27 s on 4 vCPUs (AMD EPYC).", "The learned potential PET-MAD, relaxation, and quasi-harmonic phonons in supercells (2-atom unit cell): 34 s on 4 vCPUs (AMD EPYC).", "The learned potential PET-OMat, relaxation, and quasi-harmonic phonons in supercells (2-atom unit cell): 29 s on 4 vCPUs (AMD EPYC).", "Together these used 14 vCPU-minutes."]}}